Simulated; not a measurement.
{"material": "YH₂ on 6H-SiC(000-1)", "family": "contacts to silicon carbide", "design": {"semiconductor": "6H-SiC", "face": "(000-1)", "contact": "YH2"}, "name": "YH₂ on 6H-SiC(000-1)", "semiconductor": "6H-SiC", "semiconductor_face": "(000-1)", "contact": "YH2", "contact_structure": "relaxed from COD 9009050", "contact_space_group": "Fm-3m", "spin": "none, so any magnetic order is left out", "terminating_element": null, "segregated_element": null, "method": "Periodic cells of alternating semiconductor and contact, each with two interfaces and its own orientation of the contact, which takes the strain. The learned potential PET-MAD chose each cell's endings and arrangement. Our DFT code then relaxed all but the semiconductor's middle in r²SCAN (PAW, 480 eV). A barrier joins r²SCAN's Fermi level to the bulk's HSE06 band edges through the electrostatic potential in that middle, with spin–orbit coupling in the valence edge. It is the named face's, and the interface energy is the mean of that face's and the opposite one's. The interface energy is against the bulk semiconductor and the strained contact, whose strain energy is the learned potential's, at the chemical potentials given, which are in the middle of any range that is left free, and against the pure element for any added atoms. That with no reservoir has each cell at the potentials that favour it least, of those that the two crystals allow. A relaxation has settled once its forces are under 0.12 eV/Å and the next step promises under 0.03 eV, or once they are under 0.35 eV/Å and two steps have gained under 0.03 eV.", "check_against_measurements": {"summary": "This method failed its comparison with measurements on such contacts. Against 8 published barriers of cleanly laid or reacted contacts on bare 6H-SiC, it was 0.39 eV off (root mean square), and 0.18 eV too high on average. Seven more, on oxygen-covered 3C-SiC, were 0.71 eV too low. Over all 15, the difference between two contacts was 0.51 eV off, which is worse than the 0.41 eV of predicting none, and had the right sign in only 12 of 23 pairs that differ by 0.2 eV or more. Most compounds, and interface energies, are unchecked. The calculated gaps are 0.11 to 0.14 eV under the measured ones in Hara's thesis (Kyoto University). So these values are this method's, and aren't known to be a real contact's.", "properties": {}}, "notes": ["with one cell, the barrier is that of the arrangement found, and another search could give a different one", "on this polar face the barrier is rough, as the potential's slope in the semiconductor's middle is followed in a straight line to the face", "every interface is clean and at 0 K; the search lets the outer 3 to 4 Å of each crystal mix, which for a reactive metal can take up most or all of the contact, as that may be only 11 Å thick", "the search is short and can miss the lowest arrangement, and the barriers have no image lowering or band bending", "the k-mesh is shifted to leave out the zone's centre, so states at a band's very edge aren't sampled; a negative barrier means that the Fermi level lies in the band, and its size is rough", "VASP supplied the band edges' small steps from the k-mesh to the true extrema, and the spin–orbit shift", "the search could add or remove outer atoms, so the element that meets the contact needn't be the one that usually ends this face"], "electron_barrier_eV": 1.68, "hole_barrier_eV": 1.23, "hse06_band_gap_eV": 2.91, "interface_energy_J_per_m2": 1.45, "interface_energy_with_no_reservoir_J_per_m2": 1.93, "values_are": "means over the cells", "cells_without_a_result": 0, "barrier_standard_error_eV": 0.27, "barrier_standard_error_is": "from the 0.27 eV by which such a contact's cells usually scatter", "chemical_potentials_against_the_elements_eV": {"Si": -0.36, "C": -0.36, "Y": -1.22, "H": -0.61}, "cells": [{"contact_face": "(100)", "contact_strains_percent": [2.5, -1.4], "area_angstrom2": 41.0, "formula": "C45H26Si45Y15", "electron_barrier_eV": 1.68, "hole_barrier_eV": 1.23, "interface_energy_J_per_m2": 1.45, "rough_electron_barrier_at_the_opposite_face_eV": 0.83, "k_mesh": [6, 4, 1], "largest_force_eV_per_angstrom": 0.094, "relaxation_settled": true, "thickest_mixed_layer_angstrom": 0.0, "contact_atoms": 41, "contact_atoms_over_3.6_angstrom_from_the_semiconductors": 27, "structure_from_the_learned_potential": {"lattice_angstrom": [[4.615, 2.664, 0.0], [-6.153, 5.329, 0.0], [-0.189, 2.886, 35.61]], "species": ["H", "H", "H", "H", "H", "H", "Y", "Y", "Y", "H", "H", "Si", "Si", "Si", "Si", "Si", "C", "C", "C", "C", "C", "Si", "Si", "Si", "Si", "Si", "C", "C", "C", "C", "C", "Si", "Si", "Si", "Si", "Si", "C", "C", "C", "C", "C", "Si", "Si", "Si", "Si", "Si", "C", "C", "C", "C", "C", "Si", "Si", "Si", "Si", "Si", "C", "C", "C", "C", "C", "Si", "Si", "Si", "Si", "Si", "C", "C", "C", "C", "C", "Si", "Si", "Si", "Si", "Si", "C", "C", "C", "C", "C", "Si", "Si", "Si", "Si", "Si", "C", "C", "C", "C", "C", "Si", "Si", "Si", "Si", "Si", "C", "C", "C", "C", "C", "Y", "Y", "Y", "H", "H", "H", "H", "H", "H", "Y", "Y", "Y", "H", "H", "H", "H", "H", "H", "Y", "Y", "Y", "H", "H", "H", "H", "H", "H", "Y", "Y", "Y"], "cartesian_positions_angstrom": [[-1.798, 4.583, -14.248], [-3.068, 6.763, -14.248], [-5.418, 5.398, -14.197], [0.455, 5.886, -14.191], [-0.517, 2.348, -14.141], [1.797, 3.658, -14.135], [-2.359, 2.914, -12.978], [1.361, 1.765, -12.966], [-1.396, 6.274, -12.902], [-0.35, 1.931, -11.744], [1.487, 4.06, -11.738], [-4.578, 4.464, -10.512], [-1.508, 4.437, -10.478], [3.094, 1.808, -10.48], [1.527, 4.388, -10.205], [-0.054, 1.798, -10.206], [-1.516, 6.231, -9.852], [1.537, 0.911, -9.832], [-3.062, 3.543, -9.826], [3.073, 3.531, -9.685], [-0.024, 3.563, -9.684], [-1.527, 6.226, -7.928], [-4.61, 6.221, -7.888], [-3.074, 3.558, -7.887], [3.075, 3.537, -7.804], [-0.017, 3.56, -7.803], [-3.067, 5.336, -7.299], [-6.138, 5.321, -7.264], [-0.002, 5.347, -7.264], [-1.553, 2.664, -7.234], [1.53, 2.654, -7.234], [-3.072, 5.332, -5.365], [-1.545, 2.667, -5.335], [-0.0, 5.34, -5.352], [0.009, -0.005, -5.352], [1.538, 2.658, -5.335], [1.543, 0.883, -4.727], [-3.079, 3.559, -4.727], [-1.54, 6.216, -4.73], [3.081, 3.55, -4.727], [-0.0, 3.558, -4.727], [1.538, 0.888, -2.831], [-3.077, 3.553, -2.831], [-1.538, 6.217, -2.831], [3.077, 3.553, -2.831], [0.0, 3.553, -2.831], [0.0, 1.776, -2.204], [-4.615, 4.441, -2.204], [-3.077, 7.105, -2.204], [1.538, 4.441, -2.204], [-1.538, 4.441, -2.204], [0.0, 1.776, -0.317], [-4.615, 4.441, -0.317], [-3.077, 7.105, -0.317], [1.538, 4.441, -0.317], [-1.538, 4.441, -0.317], [-3.077, 5.329, 0.307], [-1.538, 2.664, 0.307], [0.0, 5.329, 0.307], [0.0, 0.0, 0.307], [1.538, 2.664, 0.307], [-3.077, 5.329, 2.2], [-1.538, 2.664, 2.2], [0.0, 5.329, 2.2], [0.0, 0.0, 2.2], [1.538, 2.664, 2.2], [0.0, 1.776, 2.831], [-4.615, 4.441, 2.831], [-3.077, 7.105, 2.831], [1.538, 4.441, 2.831], [-1.538, 4.441, 2.831], [-0.004, 1.775, 4.722], [-4.612, 4.44, 4.719], [-3.076, 7.106, 4.723], [1.537, 4.434, 4.722], [-1.535, 4.437, 4.722], [1.535, 0.891, 5.342], [-3.074, 3.545, 5.341], [-1.534, 6.217, 5.344], [3.073, 3.552, 5.357], [0.001, 3.546, 5.357], [-3.071, 3.534, 7.227], [1.527, 0.898, 7.227], [-1.535, 6.216, 7.229], [0.004, 3.541, 7.254], [3.072, 3.557, 7.254], [-3.089, 5.319, 7.795], [0.005, 5.318, 7.856], [-0.004, 0.004, 7.857], [1.544, 2.662, 7.888], [-1.535, 2.666, 7.888], [-3.119, 5.301, 9.655], [-0.035, 5.337, 9.754], [-1.544, 7.953, 9.757], [1.584, 2.653, 9.815], [-1.523, 2.704, 9.814], [-1.58, 6.188, 10.314], [-3.096, 3.586, 10.412], [-4.592, 6.179, 10.414], [0.035, 3.543, 10.468], [3.089, 3.582, 10.469], [0.091, 1.388, 12.256], [1.239, 4.721, 12.259], [-2.625, 5.597, 12.341], [-2.002, 7.462, 13.513], [-0.697, 5.206, 13.513], [-4.353, 6.126, 13.625], [-3.035, 3.84, 13.626], [-1.699, 1.683, 13.637], [0.598, 3.027, 13.639], [-4.834, 4.32, 14.893], [-1.224, 3.454, 14.924], [2.373, 2.551, 14.924], [-1.99, 7.44, 16.196], [-3.031, 3.888, 16.203], [0.575, 3.006, 16.207], [-0.711, 5.224, 16.199], [-1.737, 1.674, 16.207], [-4.31, 6.098, 16.2], [0.056, 1.221, 17.501], [-2.51, 5.66, 17.504], [1.083, 4.777, 17.509], [-4.31, 6.1, 18.801], [-0.711, 5.226, 18.811], [-1.732, 1.674, 18.802], [-3.015, 3.888, 18.812], [0.557, 2.996, 18.803], [-1.988, 7.44, 18.798], [2.356, 2.547, 20.07], [-4.804, 4.324, 20.108], [-1.226, 3.454, 20.108]]}, "structure_relaxed_in_r2scan": {"lattice_angstrom": [[4.615, 2.664, 0.0], [-6.153, 5.329, 0.0], [-0.273, 2.839, 35.729]], "species": ["H", "H", "H", "H", "H", "H", "Y", "Y", "Y", "H", "H", "Si", "Si", "Si", "Si", "Si", "C", "C", "C", "C", "C", "Si", "Si", "Si", "Si", "Si", "C", "C", "C", "C", "C", "Si", "Si", "Si", "Si", "Si", "C", "C", "C", "C", "C", "Si", "Si", "Si", "Si", "Si", "C", "C", "C", "C", "C", "Si", "Si", "Si", "Si", "Si", "C", "C", "C", "C", "C", "Si", "Si", "Si", "Si", "Si", "C", "C", "C", "C", "C", "Si", "Si", "Si", "Si", "Si", "C", "C", "C", "C", "C", "Si", "Si", "Si", "Si", "Si", "C", "C", "C", "C", "C", "Si", "Si", "Si", "Si", "Si", "C", "C", "C", "C", "C", "Y", "Y", "Y", "H", "H", "H", "H", "H", "H", "Y", "Y", "Y", "H", "H", "H", "H", "H", "H", "Y", "Y", "Y", "H", "H", "H", "H", "H", "H", "Y", "Y", "Y"], "cartesian_positions_angstrom": [[-1.715, 4.626, -14.356], [-2.983, 6.814, -14.36], [-5.329, 5.454, -14.268], [0.548, 5.933, -14.271], [-0.434, 2.387, -14.258], [1.876, 3.71, -14.241], [-2.24, 2.946, -13.12], [1.452, 1.857, -13.108], [-1.309, 6.325, -13.037], [-0.282, 1.893, -11.779], [1.483, 4.137, -11.778], [-4.614, 4.44, -10.503], [-1.537, 4.448, -10.5], [3.089, 1.772, -10.5], [1.528, 4.403, -10.241], [-0.039, 1.789, -10.24], [-1.543, 6.213, -9.79], [1.527, 0.892, -9.798], [-3.08, 3.542, -9.792], [3.07, 3.531, -9.714], [-0.022, 3.557, -9.711], [-1.54, 6.216, -7.908], [-4.618, 6.212, -7.887], [-3.083, 3.553, -7.885], [3.072, 3.534, -7.832], [-0.018, 3.558, -7.83], [-3.079, 5.328, -7.269], [-6.15, 5.319, -7.247], [-0.007, 5.336, -7.245], [-1.552, 2.659, -7.234], [1.527, 2.655, -7.235], [-3.079, 5.328, -5.36], [-1.546, 2.663, -5.343], [-0.004, 5.332, -5.351], [0.001, -0.006, -5.352], [1.534, 2.658, -5.344], [1.537, 0.883, -4.721], [-3.081, 3.554, -4.722], [-1.543, 6.214, -4.723], [3.075, 3.549, -4.721], [-0.004, 3.553, -4.721], [1.538, 0.888, -2.831], [-3.077, 3.553, -2.831], [-1.538, 6.217, -2.831], [3.077, 3.553, -2.831], [0.0, 3.553, -2.831], [0.0, 1.776, -2.204], [-4.615, 4.441, -2.204], [-3.077, 7.105, -2.204], [1.538, 4.441, -2.204], [-1.538, 4.441, -2.204], [0.0, 1.776, -0.317], [-4.615, 4.441, -0.317], [-3.077, 7.105, -0.317], [1.538, 4.441, -0.317], [-1.538, 4.441, -0.317], [-3.077, 5.329, 0.307], [-1.538, 2.664, 0.307], [0.0, 5.329, 0.307], [0.0, 0.0, 0.307], [1.538, 2.664, 0.307], [-3.077, 5.329, 2.2], [-1.538, 2.664, 2.2], [0.0, 5.329, 2.2], [0.0, 0.0, 2.2], [1.538, 2.664, 2.2], [0.0, 1.776, 2.831], [-4.615, 4.441, 2.831], [-3.077, 7.105, 2.831], [1.538, 4.441, 2.831], [-1.538, 4.441, 2.831], [-0.002, 1.777, 4.723], [-4.612, 4.442, 4.722], [-3.076, 7.108, 4.725], [1.538, 4.437, 4.723], [-1.536, 4.44, 4.725], [1.536, 0.893, 5.34], [-3.074, 3.548, 5.34], [-1.534, 6.22, 5.344], [3.075, 3.555, 5.352], [0.001, 3.55, 5.352], [-3.073, 3.54, 7.229], [1.53, 0.898, 7.229], [-1.534, 6.22, 7.235], [0.006, 3.547, 7.252], [3.076, 3.56, 7.253], [-3.086, 5.324, 7.801], [0.008, 5.321, 7.858], [-0.002, 0.01, 7.859], [1.546, 2.664, 7.879], [-1.535, 2.67, 7.879], [-3.107, 5.31, 9.66], [-0.036, 5.349, 9.76], [-1.538, 7.952, 9.762], [1.576, 2.653, 9.802], [-1.531, 2.703, 9.801], [-1.572, 6.196, 10.322], [-3.089, 3.593, 10.419], [-4.586, 6.186, 10.421], [0.024, 3.537, 10.464], [3.074, 3.582, 10.464], [0.073, 1.399, 12.219], [1.24, 4.702, 12.222], [-2.654, 5.58, 12.334], [-2.015, 7.473, 13.49], [-0.696, 5.183, 13.497], [-4.375, 6.134, 13.604], [-3.035, 3.813, 13.599], [-1.701, 1.693, 13.63], [0.611, 3.018, 13.629], [-4.841, 4.32, 14.918], [-1.221, 3.459, 14.958], [2.38, 2.549, 14.96], [-1.983, 7.443, 16.221], [-3.038, 3.881, 16.219], [0.577, 3.003, 16.223], [-0.703, 5.226, 16.211], [-1.733, 1.678, 16.211], [-4.317, 6.092, 16.205], [0.059, 1.222, 17.512], [-2.511, 5.661, 17.5], [1.085, 4.78, 17.516], [-4.309, 6.095, 18.808], [-0.71, 5.226, 18.805], [-1.731, 1.673, 18.811], [-3.015, 3.892, 18.794], [0.556, 2.998, 18.798], [-1.984, 7.44, 18.791], [2.358, 2.552, 20.064], [-4.803, 4.322, 20.102], [-1.226, 3.459, 20.101]]}}], "notes_on_the_results": {"notes": ["the search could add or remove atoms at the chemical potentials given, as if from a reservoir, and the interface energy includes what that gained; had the two crystals been their only source, with pure elements left over, the same cells would give 1.93 J/m², or less if those elements reacted in turn"]}, "run_times": ["structure search with the learned potential PET-MAD, 2 runs (109 to 131 atoms): 741 to 773 s each on 16 vCPUs (AMD EPYC).", "r²SCAN relaxation in our DFT code (131 atoms): 180 s on 16 vCPUs (Intel Xeon).", "r²SCAN single point in our DFT code (131 atoms): 225 s on 16 vCPUs (Intel Xeon)."]}